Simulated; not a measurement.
{"formula": "Ag3BiF6", "space_group": "P2_1/c", "property": "orbital make-up of the electronic states", "method": {"name": "r²SCAN, with Löwdin's projections of the states", "program": "our DFT code", "known_error": "In our tests on 61 crystals, our DFT code and VASP agreed within 0.05 eV on a centre and 1 point on a share nine times in ten, but another choice of orbitals often changes a share by 10 to 60% of itself, and typically moves a centre by 0.1 eV, or by 0.3 for an early metal's d and 0.7 for a metal's p."}, "notes": ["Our DFT code projects the states on free atoms' orbitals, made orthogonal by Löwdin's method, and our own script averages over energy, so counts and shares are approximate.", "A shell's centre is the mean energy of the middle 80% of its filled states, over all its element's atoms, and its marks are the means around their 10% and 90% points. Its count includes its share of the bonds, so a formally empty shell has one too.", "What a shell has below the lowest energy that is counted, as in the 2s bands of N, O and F, is left out, so its count can be short.", "Energies are from the valence-band top, and states are counted down to −12 eV, or −17 for Bi 6s. A shell may have gaps between its marks, so its centre is a mean and needn't be a level. Weight in a distant band can pull a mark far out, and the centre too.", "The shares of the highest filled and the lowest empty state are means over any states that are degenerate with them. Those within 0.3 eV can differ, since a flatter band nearby can outweigh that state.", "These states are calculated without spin–orbit coupling, which would split Bi 6p.", "The remaining notes are on the crystal's structure and ground state.", "r²SCAN puts Cu's and Ag's filled d levels too high, so such a compound's gap is typically 1 to 2 eV too narrow, and can close.", "With spin–orbit coupling a gap in r²SCAN is usually too narrow, so it needn't be nearer the real one than the gap without."], "caution": "Some of these results are doubtful; see the notes after them.", "structure": {"cell": {"a": 5.985, "b": 6.284, "c": 9.808, "beta": 120.28}, "sites": [["Ag", "2a", 0, 0, 0], ["Ag", "4e", 0.1993, 0.076, 0.7382], ["Bi", "2d", 0.5, 0, 0.5], ["F", "4e", 0.1308, 0.1731, 0.4415], ["F", "4e", 0.2355, 0.7141, 0.4044], ["F", "4e", 0.4152, 0.0912, 0.2545]], "relaxed_in": "r²SCAN", "starting_structure": "a calculated one from the Alexandria database"}, "values": {"filled_shells": {"Ag 4d": {"electrons_per_atom": 9.9, "centre_eV": -1.24, "lower_mark_eV": -2.9, "upper_mark_eV": -0.6}, "Bi 6s": {"electrons_per_atom": 1.9, "centre_eV": -8.45, "lower_mark_eV": -10.2, "upper_mark_eV": -1.6}, "Bi 6p": {"electrons_per_atom": 1.0, "centre_eV": -5.37, "lower_mark_eV": -5.8, "upper_mark_eV": -2.6}, "F 2p": {"electrons_per_atom": 5.7, "centre_eV": -4.2, "lower_mark_eV": -5.5, "upper_mark_eV": -2.1}}, "shares_within_0.3_eV_of_the_valence_band_top_percent": {"Ag 4d": 70, "F 2p": 25, "Bi 6s": 3, "Bi 6p": 1, "the rest": 1}, "shares_within_0.3_eV_of_the_conduction_band_bottom_percent": {"Bi 6p": 15, "F 2p": 14, "Bi 6s": 4, "Ag 4d": 2, "the rest": 66}, "shares_of_the_highest_filled_state_percent": {"Ag 4d": 62, "F 2p": 31, "Bi 6s": 6, "the rest": 1}, "shares_of_the_lowest_empty_state_percent": {"F 2p": 14, "Bi 6p": 10, "Bi 6s": 5, "Ag 4d": 1, "the rest": 70}}, "ground_state": {"method": "r²SCAN", "program": "our DFT code", "energy_above_hull_meV_per_atom": 55, "magnetic_order": "none"}, "notes_on_the_results": {"notes": ["The rest of the states lies in shells that aren't named, such as most elements' outer s, or in no orbital, as between the atoms. At the conduction-band bottom it is so large that the named shells are a poor description. Most metals' empty p shells aren't projected on, so their neighbours' counts and shares take in part of that weight."]}, "run_times": {"this_property": ["Our DFT code, r²SCAN single point with density of states (20 atoms, 60 k-points, 630-point k-mesh for the density of states): 46 s on 16 vCPUs (AMD EPYC)."]}}